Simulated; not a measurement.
{"formula": "LaPd4Si12", "space_group": "Im-3", "property": "electric field gradients and quadrupole couplings", "method": {"name": "r²SCAN", "program": "our DFT code", "known_error": "In our tests on 74 crystals, 83 quadrupole couplings of various elements lay typically 10% from the measured ones, and within 25% four times in five, though small ones can be far off."}, "notes": ["The gradients are for atoms at rest. Vzz is the tensor's principal value of largest size. A coupling is the size of eQVzz/h, for the isotope's tabulated quadrupole moment Q (Stone, IAEA, INDC(NDS)-0833, 2021).", "The gradient at Pd is what is left of large parts that cancel. In our repeats of gradients over 0.3 × 10²¹ V/m² that passed our other checks, our DFT code's and VASP's sizes differed by over a quarter at 3 of 36 sites of Pd and 12 of 55 of Pt."], "caution": "Some of these results are doubtful; see the notes after them.", "values": {"sites": {"La": {"Vzz_1e21_V_per_m2": 0.0}, "Pd": {"Vzz_1e21_V_per_m2": 1.47, "asymmetry": 0.0, "Vzz_axis": "along ⟨111⟩", "isotope": "105Pd", "quadrupole_coupling_size_MHz": 23.4, "highest_NQR_line_MHz": 7.02}, "Si": {"Vzz_1e21_V_per_m2": -2.85, "asymmetry": 0.54}}}, "structure": {"cell": {"a": 8.375}, "sites": [["La", "2a", 0, 0, 0], ["Pd", "8c", 0.25, 0.25, 0.25], ["Si", "24g", 0, 0.1493, 0.3595]], "relaxed_in": "r²SCAN", "starting_structure": "a guess, made by putting other elements into a known structure and scaling its cell"}, "ground_state": {"method": "r²SCAN", "program": "our DFT code", "energy_above_hull_meV_per_atom": 166, "magnetic_order": "none"}, "notes_on_the_results": {"notes": ["Among the atoms of Pd, Vzz lies along 4 different directions.", "By Löwdin's projections, Pd's d orbitals hold 9.19 electrons, and dxy + dx²−y² − (dxz + dyz)/2 − dz² is −0.06, with z along the axis of Vzz. These counts move charge from anions to cations, so they compare only between sites with like neighbours, and to about 0.03 electron. A positive imbalance makes Vzz more positive, but uneven p orbitals, which aren't counted, often outweigh it.", "At Si, a coarser mesh of k-points may change the gradient by up to a quarter, or by 0.04 × 10²¹ V/m² where it is small."]}, "run_times": {"this_property": ["Our DFT code, r²SCAN single point with electric field gradients (17 atoms, 9×9×9 k-mesh): 8 s on 16 vCPUs (AMD EPYC).", "Our DFT code, r²SCAN single point with electric field gradients (17 atoms, 7×7×7 k-mesh): 12 s on 4 vCPUs (AMD EPYC).", "Our DFT code, r²SCAN single point (17 atoms, 7×7×7 k-mesh): 16 s on 4 vCPUs (AMD EPYC).", "Together these used 4.0 vCPU-minutes."]}}